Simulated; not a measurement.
{"subject": "Diffusion of one Re adatom on bare AlN(10-10)", "series": ["Adatoms on bare AlN(10-10), in which the adatom changes", "Re adatoms on bare faces of compounds and semiconductors, in which the substrate changes"], "substrate": "The cell has Al₄₈N₄₈ and one adatom, in 10.56 × 9.95 Å at 118°, and is 24.4 Å high. The slab was cut from the bulk crystal, with 4 bilayers and a bare, relaxed back. The lowest 2 are held. Its lattice constants are r²SCAN+rVV10's. The clean slab was relaxed in each semilocal method, also from one random shake, which found nothing lower by over 0.02 eV.", "method": {"r²SCAN+rVV10": "Plane-wave PAW in the DFT code, with a cutoff of 510 eV (the middle of a smooth one), 2 × 2 k-points centred on Γ, Gaussian smearing of 0.01 eV extrapolated to zero, and a dipole correction. Spin is collinear, with a free moment. Each site and saddle is converged to 0.03 eV/Å on DFT's own forces, and each saddle's DFT curvature along its path is negative or nearly zero, unless a doubt says otherwise. Forces had an SCF tolerance of 1e-6 eV an atom, which is looser than the default. Each energy had the default, and the program's search for lower electronic states.", "rev-vdW-DF2": "Converged in the same way in the same cell, with a cutoff of 510 eV. r²SCAN+rVV10's points didn't give its barriers, so it had a search of its own, from those paths.", "PBEsol": "Converged in the same way in the same cell, with a cutoff of 510 eV. r²SCAN+rVV10's points didn't give its barriers, so it had a search of its own, from those paths.", "HSE06+D3(BJ)": "Single points on r²SCAN+rVV10's structures, at 510 eV, with the search for lower electronic states. D3 has its published weights, under which its coefficients can jump along a path, so the barriers are HSE06's without it. Only each route's highest saddle was repeated.", "search": "The learned potential PET-MAD-S v1.6.0 and then PET-OMat-S v1.0.0, corrected to this case's 79 r²SCAN+rVV10 points, proposed the structures. From 14 unlike places it found 6 sites and traced 13 paths between sites. Exchange with the surface's atoms isn't covered. Every energy here is DFT's, but which sites a saddle joins, and the stability of each point in other directions, rest on that corrected potential. Further rounds let routes stop at minima beneath the surface that lie above the lowest site, but DFT converged no lower route, so the sites and routes are the earlier rounds'.", "left_out": "The energies have no zero-point or thermal part, and no spin–orbit coupling. The cell is neutral, and the surface has no defects but those named."}, "known_errors": ["Against 87 measured barriers on flat faces, mostly of metals, r²SCAN+rVV10's median error is 26% (0.08 eV), more often too high than too low, which misses our mark of 20%. Between cases that share an adatom or a substrate and differ by over 0.1 eV, it has the right order in 169 of 186 pairs, with a mean error of 47% of the mean difference. The measurements have errors too, and those of different laboratories sometimes differ severalfold. Only 9 of them aren't on metals (Ge(001), Si(001), TiO2(110), graphene), and there the median error is 31% (0.09 eV), or 26% in PBEsol.", "Against 26 measured adsorption energies of metal atoms, nearly all on metals, r²SCAN+rVV10's median error is 26% (0.53 eV; always guessing the measured median gives 15%), and it binds too strongly in 21. That misses our mark of 10%.", "A harder search from other starts, begun on another potential, was made for 19 random cases of this sort (4 slower ones, on the less symmetric faces above all, had not ended, and may do worse). It changed 1 of 18 barriers by over 0.03 eV (+0.12 eV), and 3 more had a value in only one of the searches. Rearranged structures are only met by chance, and it met one over 0.1 eV below the usual search's lowest in 4 of those cases. In one its lowest site was 0.1 eV (3%) lower.", "Thicker or wider slabs of this sort weren't tried with an adatom."], "meanings": "An adsorption energy is from the clean slab and the free atom, and is negative where the atom binds. A barrier for hopping is the highest saddle on the lowest route that was found from the adatom's lowest site to a copy of it, less that site's energy. A structure counts as rearranged, and not as a site, if an atom of the slab has left its place, or if the adatom lies over 2 Å below where it would touch the slab from above (by covalent radii).", "doubts": ["Some of these results are doubtful; see the notes after them."], "energies_eV": {"barrier for hopping, in the easiest direction": {"r²SCAN+rVV10": 0.249, "rev-vdW-DF2": 0.432, "PBEsol": 0.604, "HSE06": 0.216}, "barrier for hopping, in any other direction": {"r²SCAN+rVV10": 1.441, "rev-vdW-DF2": 1.845, "PBEsol": 2.188, "HSE06": 1.264}, "adsorption energy": {"r²SCAN+rVV10": -2.735, "rev-vdW-DF2": -2.894, "PBEsol": -3.406, "HSE06+D3(BJ)": -2.537}}, "agreement_between_methods": ["The barrier for hopping spans 0.388 eV among these 4 methods, or 103% of their mean size.", "The adsorption energy spans 0.869 eV among these 4 methods, or 30% of their mean size.", "They agree on the sign of each energy that more than one of them gives."], "rates_per_second": {"about": "At 25, 100, 250 and 400 °C, for crossing one copy of that saddle from the site that its barrier counts from, by transition-state theory with no tunnelling or recrossing. Every method takes r²SCAN+rVV10's prefactors, which treat the adatom alone, on a held slab, as a quantum harmonic oscillator. The prefactors haven't been checked against measurements, and an error of 0.1 eV in a barrier changes a rate 49-fold at 25 °C and 5.6-fold at 400 °C.", "hopping, in the easiest direction": {"prefactor": "2.0e12, 2.0e12, 2.0e12, 2.0e12 (from vibrations of 2.0, 3.9 and 6.0 THz at the site, and 3.8 and 6.1 THz across the saddle)", "r²SCAN+rVV10": "1.2e8, 8.7e8, 8.0e9, 2.8e10", "rev-vdW-DF2": "1.0e5, 3.0e6, 1.4e8, 1.2e9", "PBEsol": "1.2e2, 1.4e4, 3.1e6, 6.1e7", "HSE06": "4.5e8, 2.4e9, 1.7e10, 4.9e10", "fastest_over_slowest": "3.6e6, 1.7e5, 5.5e3, 8.0e2"}, "hopping, in any other direction": {"prefactor": "2.3e13, 2.2e13, 2.2e13, 2.2e13 (from vibrations of 2.0, 3.9 and 6.0 THz at the site, and 0.8 and 2.6 THz across the saddle)", "r²SCAN+rVV10": "9.9e-12, 7.6e-7, 2.9e-1, 3.5e2", "rev-vdW-DF2": "1.5e-18, 2.7e-12, 3.7e-5, 3.3e-1", "PBEsol": "2.3e-24, 6.2e-17, 1.8e-8, 9.0e-4", "HSE06": "9.7e-9, 1.9e-4, 1.4e1, 7.4e3", "fastest_over_slowest": "4.2e15, 3.0e12, 8.0e8, 8.3e6"}}, "routes_in_r²SCAN+rVV10": {"barrier for hopping, in the easiest direction": "The route runs along [1-210]. On the corrected potential the route has 5 moves, of 0.6, 0.4, 0.4, 0.6 and 1.5 Å, and advances by (-2.8, -1.5) Å.", "barrier for hopping, in any other direction": "The route runs across [1-210]. On the corrected potential the route has 3 moves, of 1.4, 1.2 and 3.0 Å, and advances by (-2.3, 4.4) Å."}, "sites_and_saddles_in_r²SCAN+rVV10": {"lowest site": {"nearest_neighbours_A": "1 N at 1.86, 1 Al at 2.50", "height_over_the_clean_slab's_outermost_atom_A": 1.57, "most_displaced_atom_of_the_slab": "Al, by 1.01 Å, with its neighbours 1 N at 1.88, 1 N at 1.90, 1 N at 2.08, 1 Re at 2.50, 1 Al at 2.59, 1 Al at 2.63 Å", "adatom's_Bader_charge_e": -0.37, "adatom's_Hirshfeld_moment_muB": 2.62, "cell's_moment_muB": 3.0, "highest_filled_and_lowest_empty_level_at_the_sampled_k_points_from_the_vacuum_eV": {"r²SCAN+rVV10": [-4.32, -2.79], "HSE06+D3(BJ)": [-4.51, -2.38]}, "atoms_around_the_adatom_A": "Re 0.00 0.00 0.00; N 0.20 1.21 -1.41; Al 1.57 -1.32 -1.42; Al -1.37 -1.82 -1.53; N -2.37 -0.29 -1.59; Al -1.33 0.93 -2.42; N 0.19 -1.93 -2.55; Al 1.43 2.33 -2.28; N 2.92 -0.41 -2.40"}, "saddle of the hop in the easiest direction": {"energy_over_the_lowest_site_eV": 0.249, "nearest_neighbours_A": "1 N at 1.84, 1 Al at 2.46", "height_over_the_clean_slab's_outermost_atom_A": 1.73, "most_displaced_atom_of_the_slab": "Al, by 0.98 Å, with its neighbours 2 N at 1.91, 1 N at 2.15, 1 Re at 2.46 Å", "adatom's_Bader_charge_e": -0.32, "adatom's_Hirshfeld_moment_muB": 2.64, "cell's_moment_muB": 3.0, "highest_filled_and_lowest_empty_level_at_the_sampled_k_points_from_the_vacuum_eV": {"r²SCAN+rVV10": [-3.81, -2.74], "HSE06+D3(BJ)": [-4.02, -2.42]}, "adatom's_rough_share_of_the_motion_along_the_path": 0.85, "atoms_around_the_adatom_A": "Re 0.00 0.00 0.00; N -0.47 0.89 -1.55; Al 0.91 -1.71 -1.51; Al -2.01 0.45 -2.49; Al 0.75 1.92 -2.49; N -0.50 -2.36 -2.62; N 2.24 -0.89 -2.62; N -3.06 -0.82 -1.72; N 2.38 2.09 -1.72; Al -2.17 -2.35 -1.86; Al 3.16 0.50 -1.86"}, "saddle of the hop in another direction": {"energy_over_the_lowest_site_eV": 1.441, "nearest_neighbours_A": "1 Al at 2.59, 1 Al at 2.99", "height_over_the_clean_slab's_outermost_atom_A": 2.15, "most_displaced_atom_of_the_slab": "Al, by 0.16 Å", "adatom's_Bader_charge_e": -0.12, "adatom's_Hirshfeld_moment_muB": 4.64, "cell's_moment_muB": 5.0, "highest_filled_and_lowest_empty_level_at_the_sampled_k_points_from_the_vacuum_eV": {"r²SCAN+rVV10": [-4.79, -3.64], "HSE06+D3(BJ)": [-5.04, -3.44]}, "adatom's_rough_share_of_the_motion_along_the_path": 0.97, "atoms_around_the_adatom_A": "Re 0.00 0.00 0.00; Al 1.00 0.93 -2.20; Al -1.75 -0.53 -2.36; N -0.04 -0.42 -3.03; N 0.15 2.51 -2.16; N -2.57 1.02 -2.15; Al 0.85 -2.09 -2.93; N 2.49 -1.89 -2.14; N -0.25 -3.33 -2.14; Al -1.48 2.28 -2.93; N 2.69 1.04 -2.98"}, "other site 1": {"energy_over_the_lowest_site_eV": 0.01, "nearest_neighbours_A": "1 N at 1.99, 1 N at 2.42, 1 Al at 2.46, 1 Al at 2.64, 1 Al at 2.78", "height_over_the_clean_slab's_outermost_atom_A": 1.57, "most_displaced_atom_of_the_slab": "Al, by 0.33 Å", "adatom's_Bader_charge_e": -0.24, "adatom's_Hirshfeld_moment_muB": 2.78, "cell's_moment_muB": 3.0, "highest_filled_and_lowest_empty_level_at_the_sampled_k_points_from_the_vacuum_eV": {"r²SCAN+rVV10": [-4.36, -3.09]}, "atoms_around_the_adatom_A": "Re 0.00 0.00 0.00; N 0.78 0.99 -1.54; N -1.83 -0.32 -1.56; Al 1.76 -0.72 -1.56; Al -0.91 -1.94 -1.55; Al -0.83 0.88 -2.50; N 0.68 -1.89 -2.53; Al 1.95 2.29 -2.30; N -1.67 2.56 -2.45; N 3.40 -0.39 -2.39"}, "other site 2": {"energy_over_the_lowest_site_eV": 0.014, "nearest_neighbours_A": "2 N at 2.03, 2 Al at 2.50, 1 Al at 2.59", "height_over_the_clean_slab's_outermost_atom_A": 1.4, "most_displaced_atom_of_the_slab": "Al, by 0.32 Å", "adatom's_Bader_charge_e": -0.22, "adatom's_Hirshfeld_moment_muB": 1.24, "cell's_moment_muB": 1.0, "highest_filled_and_lowest_empty_level_at_the_sampled_k_points_from_the_vacuum_eV": {"r²SCAN+rVV10": [-4.09, -3.0]}, "atoms_around_the_adatom_A": "Re 0.00 0.00 0.00; N -1.47 -0.33 -1.35; N 1.09 1.04 -1.35; Al -0.54 -2.03 -1.35; Al 1.99 -0.68 -1.35; Al -0.49 0.91 -2.38; N 1.02 -1.90 -2.37; N -1.36 2.55 -2.30; Al 2.28 2.29 -2.13; Al -3.17 -0.62 -2.13; N -0.18 0.35 -4.10"}}, "in_the_other_searches": {"rev-vdW-DF2": {"lowest site": {"nearest_neighbours_A": "2 N at 2.01, 2 Al at 2.50, 1 Al at 2.57", "size_of_the_adatom's_moment_muB": 0.93}, "saddle of the easiest hop": {"nearest_neighbours_A": "1 N at 1.84, 1 Al at 2.46", "size_of_the_adatom's_moment_muB": 2.55}}, "PBEsol": {"lowest site": {"nearest_neighbours_A": "2 N at 1.98, 2 Al at 2.49, 1 Al at 2.54", "size_of_the_adatom's_moment_muB": 0.91}, "saddle of the easiest hop": {"nearest_neighbours_A": "1 N at 1.83, 1 Al at 2.45", "size_of_the_adatom's_moment_muB": 2.55}}}, "clean_surface": {"band_edges_on_a_Γ_centred_2x2_mesh_from_the_vacuum_eV": {"r²SCAN+rVV10": [-5.83, -2.68], "HSE06+D3(BJ)": [-6.3, -2.43]}, "the_same_at_the_k_points_of_the_adatom's_runs,_which_can_miss_the_edges": {"r²SCAN+rVV10": [-5.83, -2.68], "HSE06+D3(BJ)": [-6.3, -2.43]}}, "free_atom": {"moment_muB": {"r²SCAN+rVV10": 5.0, "rev-vdW-DF2": 5.0, "PBEsol": 5.0, "HSE06+D3(BJ)": 5.0}}, "notes_on_the_results": {"doubts": ["In rev-vdW-DF2 and PBEsol the spin differs between a site and its saddle. The barrier assumes that it changes freely, and a crossing of the two states elsewhere on the path could lie higher.", "In r²SCAN+rVV10, rev-vdW-DF2, PBEsol and HSE06+D3(BJ) the spin differs between a site and its saddle. The barrier assumes that it changes freely, and a crossing of the two states elsewhere on the path could lie higher.", "The methods give the adatom unlike spins at its lowest site, with 2.6 μB in r²SCAN+rVV10, 0.9 μB in rev-vdW-DF2, 0.9 μB in PBEsol and 2.7 μB in HSE06+D3(BJ)."]}, "run_times": ["r²SCAN+rVV10 relaxation of a clean slab (96 atoms): 56 s on 16 vCPUs (AMD EPYC).", "search for sites and paths on the learned potential PET-MAD-S v1.6.0 (97 atoms): 165 s on 8 vCPUs (Intel Xeon).", "r²SCAN+rVV10 single points that steer the search in the DFT code, 12 runs (97 atoms): 11 to 26 s each on one H100.", "search for sites and paths on the learned potential PET-OMat-S v1.0.0, corrected to the DFT points so far, 12 runs (97 atoms): 220 to 922 s each on 8 vCPUs (AMD EPYC, Intel Xeon).", "r²SCAN+rVV10 points that settle a minimum, and its search for lower states, in the DFT code, 4 runs (97 atoms): 35 to 111 s each on one H100.", "r²SCAN+rVV10 points that settle a saddle, and its search for lower states, in the DFT code, 5 runs (97 atoms): 37 to 78 s each on one H100.", "r²SCAN+rVV10 single point of a clean slab, with the search for lower states, in the DFT code (96 atoms): 42 s on 16 vCPUs (AMD EPYC).", "r²SCAN+rVV10 states of a free atom in the DFT code (1 atoms): 32 s on 8 vCPUs (AMD EPYC).", "r²SCAN+rVV10 single point of a clean slab, for its band edges, in the DFT code (96 atoms): 10 s on one H200.", "r²SCAN+rVV10 single points for the adatom's vibrations in the DFT code, 3 runs (97 atoms): 21 to 34 s each on one H100.", "rev-vdW-DF2 relaxation of a clean slab, 2 runs (96 atoms): 24 to 69 s each on 16 vCPUs (AMD EPYC).", "rev-vdW-DF2 single point of a clean slab, with the search for lower states, in the DFT code (96 atoms): 47 s on 16 vCPUs (AMD EPYC).", "rev-vdW-DF2 states of a free atom in the DFT code (1 atoms): 25 s on 8 vCPUs (AMD EPYC).", "rev-vdW-DF2 points that settle a saddle, and its search for lower states, in the DFT code, 2 runs (97 atoms): 52 to 53 s each on one H100.", "rev-vdW-DF2 points that settle a minimum, and its search for lower states, in the DFT code, 3 runs (97 atoms): 37 to 54 s each on one H100.", "rev-vdW-DF2 single points that steer the search in the DFT code, 3 runs (97 atoms): 11 to 19 s each on one H100.", "PBEsol relaxation of a clean slab, 2 runs (96 atoms): 17 to 50 s each on 16 vCPUs (AMD EPYC).", "PBEsol single point of a clean slab, with the search for lower states, in the DFT code (96 atoms): 44 s on 16 vCPUs (AMD EPYC).", "PBEsol states of a free atom in the DFT code (1 atoms): 14 s on 8 vCPUs (AMD EPYC).", "PBEsol points that settle a saddle, and its search for lower states, in the DFT code, 2 runs (97 atoms): 39 to 45 s each on one H100.", "PBEsol points that settle a minimum, and its search for lower states, in the DFT code, 3 runs (97 atoms): 24 to 44 s each on one H100.", "PBEsol single points that steer the search in the DFT code, 6 runs (97 atoms): 10 to 24 s each on one H100.", "HSE06+D3(BJ) single point of a clean slab, with the search for lower states, in the DFT code (96 atoms): 28 s on one H100.", "HSE06+D3(BJ) states of a free atom in the DFT code (1 atoms): 29 s on 8 vCPUs (AMD EPYC).", "HSE06+D3(BJ) single point of a clean slab, for its band edges, in the DFT code (96 atoms): 8 s on one H100.", "HSE06+D3(BJ) single points, with the search for lower states, in the DFT code (97 atoms): 114 s on one H100."]}